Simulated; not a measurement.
{"formula": "ZnMnTeO6", "space_group": "P-31c", "property": "phonon spectrum", "method": {"name": "harmonic phonons by finite displacements in r²SCAN+U", "program": "The DFT code for the forces and phonopy 4.13 for the interpolation, with our own scripts for the force constants and sums", "known_error": "In our tests of r²SCAN on magnetic insulators, mostly with a U, the highest optical frequency at Γ, without any longitudinal shift, was typically 1% from the measured one and at worst 35% (17 crystals), and the entropy, which lacks the spins' part, up to 22% too low (4)."}, "notes": ["The force constants are from frozen waves at 6 distinct wavevectors, on a superlattice that is at least 9 Å across.", "Its magnetic state has less symmetry than its space group, as has any distortion that comes with it, which can split modes, and where it makes two kinds of one named point, the softer is listed.", "The LO–TO splitting is from Born charges and ε∞ found by perturbation theory with PBEsol+U, on the crystal as relaxed in PBEsol+U, with a U of 3.9 eV on Mn, so the longitudinal modes and the highest frequency are less sure than the rest.", "On a superlattice under 10 Å across the displacements may be off by 5% or more, since it has few of the long waves on which they rest.", "The sums over the modes are given whether or not the crystal survives to each temperature, and leave out anharmonicity, thermal expansion and the spins' part.", "An instability between the calculated wavevectors could be missed, as could a weak one to a uniform strain.", "The Debye temperature is that of a Debye spectrum with the same mean frequency, and can lie far from the usual one, which rests on the sound waves.", "The dispersion's lines are in the reciprocal axes of the conventional cell, and run from Γ up to the wave that doubles the primitive cell. A point with * is interpolated, which is least sure for the lowest branches, and can make a real mode imaginary. At ζ = 0 the longitudinal modes have their shift for that direction. On a superlattice under 10 Å across, a low mode with * can be off by half or more, as one was in our test of HfVGe. The moments make some equivalent directions unlike. Each line is only one of those, and its indices don't say which.", "The values leave out spin–orbit coupling.", "The remaining notes are on the crystal's structure and ground state.", "In our tests on oxides, the gap in r²SCAN with a U missed measured ones by 0.5 eV on average, and was about as often too wide as too narrow.", "r²SCAN+U can choose the wrong magnetic order, or give one to a crystal that really has none."], "values": {"has_imaginary_modes": false, "highest_frequency_cm-1": 725, "optical_frequencies_at_gamma_cm-1": [75, 75, 128, 128, 142, 144, 150, 150, 191, 197, 198, 247, 247, 295, 295, 296, 325, 343, 343, 361, 361, 381, 396, 396, 409, 410, 410, 504, 504, 505, 505, 524, 524, 533, 534, 564, 571, 592, 592, 605, 605, 625, 627, 630, 669, 669, 683, 690, 690, 690, 723], "frequencies_at_zone_boundary_cm-1": {"A": [48, 48, 48, 48, 97, 97, 141, 141, 141, 141, 189, 189, 212, 212, 268, 268, 268, 268, 308, 308, 354, 354, 354, 354, 398, 398, 404, 404, 404, 404, 505, 505, 505, 505, 529, 529, 530, 530, 572, 572, 596, 596, 596, 596, 630, 630, 681, 681, 681, 681, 686, 686, 718, 718], "M": [95, 109, 116, 116, 124, 125, 130, 135, 138, 159, 171, 186, 217, 230, 255, 271, 276, 279, 290, 317, 320, 324, 330, 331, 341, 363, 397, 403, 416, 434, 507, 507, 531, 532, 532, 538, 551, 561, 561, 575, 610, 624, 625, 628, 630, 646, 647, 649, 683, 685, 688, 699, 706, 717], "L": [104, 104, 115, 115, 125, 125, 131, 131, 154, 154, 171, 171, 223, 223, 255, 255, 289, 289, 300, 300, 320, 320, 334, 334, 349, 350, 399, 399, 426, 426, 507, 507, 528, 528, 539, 540, 560, 560, 570, 570, 605, 605, 622, 622, 645, 645, 656, 657, 681, 681, 694, 694, 710, 710]}, "dispersion_cm-1": {"(ζ, 0, 0)": {"ζ = 0": [0, 0, 0, 75, 75, 128, 128, 142, 144, 150, 165, 191, 197, 198, 247, 248, 295, 295, 296, 325, 343, 361, 361, 369, 381, 396, 397, 409, 409, 410, 504, 505, 505, 524, 524, 525, 534, 564, 571, 592, 592, 599, 605, 625, 627, 630, 657, 669, 669, 683, 690, 690, 715, 723], "ζ = 1/4*": [54, 75, 100, 108, 127, 131, 133, 138, 142, 158, 159, 180, 189, 192, 251, 258, 281, 292, 293, 318, 337, 344, 352, 355, 361, 377, 395, 407, 411, 425, 504, 514, 522, 523, 528, 538, 544, 558, 565, 587, 602, 612, 613, 621, 637, 639, 649, 673, 677, 678, 687, 692, 711, 716], "ζ = 1/2": [95, 109, 116, 116, 124, 125, 130, 135, 138, 159, 171, 186, 217, 230, 255, 271, 276, 279, 290, 317, 320, 324, 330, 331, 341, 363, 397, 403, 416, 434, 507, 507, 531, 532, 532, 538, 551, 561, 561, 575, 610, 624, 625, 628, 630, 646, 647, 649, 683, 685, 688, 699, 706, 717]}, "(ζ, ζ, 0)": {"ζ = 0": [0, 0, 0, 75, 75, 128, 128, 142, 144, 150, 165, 191, 197, 198, 247, 248, 295, 295, 296, 325, 343, 361, 361, 369, 381, 396, 397, 409, 409, 410, 504, 505, 505, 524, 524, 525, 534, 564, 571, 592, 592, 599, 605, 625, 627, 630, 657, 669, 669, 683, 690, 690, 715, 723], "ζ = 1/3*": [113, 113, 123, 123, 125, 131, 143, 143, 152, 162, 179, 179, 212, 212, 243, 258, 258, 267, 305, 306, 329, 329, 351, 354, 354, 362, 377, 377, 419, 433, 502, 506, 526, 526, 534, 534, 554, 560, 576, 576, 620, 620, 625, 627, 627, 642, 649, 649, 684, 684, 696, 696, 707, 715], "ζ = 1/2": [95, 109, 116, 116, 124, 125, 130, 135, 138, 159, 171, 186, 217, 230, 255, 271, 276, 279, 290, 317, 320, 324, 330, 331, 341, 363, 397, 403, 416, 434, 507, 507, 531, 532, 532, 538, 551, 561, 561, 575, 610, 624, 625, 628, 630, 646, 647, 649, 683, 685, 688, 699, 706, 717]}, "(0, 0, ζ)": {"ζ = 0": [0, 0, 0, 75, 75, 128, 128, 144, 150, 150, 191, 193, 198, 210, 247, 247, 295, 296, 297, 325, 343, 343, 361, 361, 381, 396, 396, 409, 409, 410, 504, 504, 505, 505, 524, 524, 533, 534, 564, 580, 592, 592, 605, 605, 627, 630, 669, 669, 683, 690, 690, 690, 697, 723], "ζ = 1/4*": [25, 25, 52, 67, 67, 131, 133, 133, 147, 147, 188, 192, 207, 212, 253, 253, 286, 286, 300, 319, 347, 347, 359, 359, 387, 399, 399, 407, 408, 408, 503, 504, 506, 506, 525, 526, 532, 533, 566, 578, 593, 593, 602, 602, 628, 631, 673, 673, 684, 687, 687, 687, 706, 723], "ζ = 1/2": [48, 48, 48, 48, 97, 97, 141, 141, 141, 141, 189, 189, 212, 212, 268, 268, 268, 268, 308, 308, 354, 354, 354, 354, 398, 398, 404, 404, 404, 404, 505, 505, 505, 505, 529, 529, 530, 530, 572, 572, 596, 596, 596, 596, 630, 630, 681, 681, 681, 681, 686, 686, 718, 718]}}, "density_of_states": {"bin_width_cm-1": 40, "percent_of_modes": [0, 1, 6, 12, 6, 2, 5, 6, 8, 5, 5, 0, 5, 9, 5, 9, 7, 9, 0]}, "mean_frequency_cm-1": 407, "mean_frequency_by_element_cm-1": {"Zn": 140, "Mn": 356, "Te": 252, "O": 486}, "debye_temperature_of_the_mean_frequency_K": 781, "widest_gap_cm-1": 64, "branch_groups": [{"branches": 30, "range_cm-1": [0, 438], "kinetic_energy_percent": {"O": 48, "Zn": 20, "Te": 17, "Mn": 14}}, {"branches": 24, "range_cm-1": [502, 725], "kinetic_energy_percent": {"O": 90}}], "zero_point_energy_meV_per_atom": 75.7, "vibrational_free_energy_meV_per_atom": {"50 K": 76, "100 K": 74, "200 K": 67, "298 K": 54, "600 K": -22, "1000 K": -177}, "vibrational_entropy_J_per_K_mol_atoms": {"50 K": 0.9, "100 K": 3.7, "200 K": 10.3, "298 K": 16.5, "600 K": 30.9, "1000 K": 42.9}, "isochoric_heat_capacity_J_per_K_mol_atoms": {"50 K": 2.2, "100 K": 6.3, "200 K": 13.3, "298 K": 17.8, "600 K": 22.7, "1000 K": 24.1}, "isochoric_specific_heat_at_298_K_J_per_g_K": 0.466, "mean_on_site_force_constant_N_per_m": {"Zn": 85, "Mn": 504, "Te": 723, "O": 249}, "rms_displacement_along_one_axis_at_298_K_Å": {"Zn": 0.085, "Mn": 0.059, "Te": 0.057, "O": 0.073}, "rms_displacement_along_one_axis_at_0_K_Å": {"Zn": 0.045, "Mn": 0.035, "Te": 0.028, "O": 0.052}, "rms_displacement_by_axis_at_298_K_Å": {"Zn": {"c": 0.085, "perpendicular to c": 0.086}, "Mn": {"c": 0.066, "perpendicular to c": 0.055}, "Te": {"c": 0.064, "perpendicular to c": 0.053}, "O": {"c": 0.076, "perpendicular to c": 0.071}}}, "structure": {"cell": {"a": 4.981, "c": 8.979}, "sites": [["Zn", "2b", 0, 0, 0], ["Mn", "2c", "1/3", "2/3", 0.25], ["Te", "2d", "2/3", "1/3", 0.25], ["O", "12i", 0.0042, 0.3584, 0.1342]], "relaxed_in": "r²SCAN+U (U = 1.7 eV on Mn)", "starting_structure": "a calculated one from the Alexandria database"}, "ground_state": {"method": "r²SCAN+U", "program": "dft", "energy_above_hull_meV_per_atom": 0, "magnetic_order": "antiferromagnetic"}, "notes_on_the_results": {"notes": ["The optical frequencies at Γ are without the shift of the longitudinal modes, which takes none above the highest.", "The zone's boundary is listed only where a wave doubles the cell. The softest mode there has 40% of its kinetic energy on Te, 29% on O, 17% on Mn and 15% on Zn, and moves the atoms mostly perpendicular to c.", "The forces are those of its calculated antiferromagnetic order at 0 K."]}, "run_times": {"this_property": ["r²SCAN+U single point, 134 runs (spin-polarised): from 15 s to 61 s (both of those: 36 atoms, 48 k-points) on 16 vCPUs (AMD EPYC), summing to 90 min.", "PBEsol+U single point (36 atoms, 24 k-points, spin-polarised): 20 s on 4 vCPUs (AMD EPYC 9R45).", "PBEsol+U single point (36 atoms, 90 k-points, spin-polarised): 27 s on 16 vCPUs (Intel Xeon).", "PBEsol+U relaxation (36 atoms, 24 k-points, spin-polarised, 6 steps): 38 s on 4 vCPUs (Intel Xeon 6975P-C).", "PBEsol+U single point with band energies, 3 runs (36 atoms, 90 k-points, spin-polarised): from 39 s (bands at 10 k-points) to 3.1 min (bands at 36 k-points) on 4 vCPUs (Intel Xeon), summing to 5.2 min.", "PBEsol+U DFPT permittivity and Born charges with their ground state (36 atoms, 54 k-points, further k-points of its own for the field's response, spin-polarised): 2.0 min on 16 vCPUs (AMD EPYC).", "phonopy, phonon spectrum and thermal properties from given force constants (18 atoms): 10 s on 4 vCPUs (AMD EPYC).", "phonopy, phonon density of states from given force constants (18 atoms): 5 s on 4 vCPUs (AMD EPYC).", "phonopy, phonon dispersion from given force constants (18 atoms): 1 s on 4 vCPUs (AMD EPYC).", "Together these used 25 vCPU-hours."]}}